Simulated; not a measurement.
{"formula": "CsLiCl2", "space_group": "P4/nmm", "property": "shifts of the vibrations at Γ with pressure", "method": {"name": "harmonic modes at Γ, from force constants by displacements in r²SCAN+rVV10, in cells with 2% less and more volume, with the shape and atoms relaxed", "program": "The DFT code, with our own scripts for the modes and their slopes", "known_error": "In our tests on 14 insulators without moments, half of 62 measured slopes, all under 10 cm⁻¹ per GPa, were met within 0.4, and nine in ten within 1.1."}, "notes": ["A Grüneisen parameter is −d ln ν/d ln V, and a slope is that times the frequency over the bulk modulus, both at zero pressure and 0 K.", "Under 50 cm⁻¹ neither a Grüneisen parameter nor a slope counts as a value, since a small error in the forces can change them much.", "In our tests, two codes' Grüneisen parameters differed by up to 0.15 for lines above 170 cm⁻¹, and mostly by up to 0.4 for those from 90 to 150, and none under 90 was compared. For a line near 90 cm⁻¹ that pressure softens fast, they were −5.9 and −4.4.", "Polar modes are taken at their transverse frequencies.", "The remaining notes are on the crystal's structure and ground state.", "The gap of a halide in r²SCAN+rVV10 is typically 25 to 35% too narrow, by our tests."], "structure": {"origin_choice": 2, "cell": {"a": 4.866, "c": 9.348}, "sites": [["Cs", "2c", 0.25, 0.25, 0.3018], ["Li", "2c", 0.25, 0.25, 0.919], ["Cl", "2a", 0.75, 0.25, 0], ["Cl", "2c", 0.25, 0.25, 0.6695]], "relaxed_in": "r²SCAN+rVV10", "starting_structure": "a calculated one from the Materials Project"}, "values": {"highest_mode_slope_cm-1_per_GPa": 14.4, "highest_mode_gruneisen_parameter": 0.82, "least_gruneisen_parameter_of_modes_from_50_cm-1": 0.52, "modes": [{"frequency_cm-1": 34, "symmetry": "Eg", "allowed_in": "Raman", "gruneisen_parameter": null, "slope_cm-1_per_GPa": null, "kinetic_energy_and_motion": "Cs 82%, Cl 17%"}, {"frequency_cm-1": 66, "symmetry": "A1g", "allowed_in": "Raman", "gruneisen_parameter": 1.8, "slope_cm-1_per_GPa": 5.3, "kinetic_energy_and_motion": "Cs 97%"}, {"frequency_cm-1": 72, "symmetry": "Eu", "allowed_in": "infrared", "gruneisen_parameter": 1.9, "slope_cm-1_per_GPa": 6.1, "kinetic_energy_and_motion": "Cl 72%, Cs 22%"}, {"frequency_cm-1": 88, "symmetry": "B1g", "allowed_in": "Raman", "gruneisen_parameter": 2.0, "slope_cm-1_per_GPa": 8.2, "kinetic_energy_and_motion": "Cl 100%"}, {"frequency_cm-1": 89, "symmetry": "A2u", "allowed_in": "infrared", "gruneisen_parameter": 3.3, "slope_cm-1_per_GPa": 13.3, "kinetic_energy_and_motion": "Cl 62%, Cs 36%"}, {"frequency_cm-1": 122, "symmetry": "Eg", "allowed_in": "Raman", "gruneisen_parameter": 1.8, "slope_cm-1_per_GPa": 9.9, "kinetic_energy_and_motion": "Cl 82%, Cs 18%"}, {"frequency_cm-1": 123, "symmetry": "Eu", "allowed_in": "infrared", "gruneisen_parameter": 1.7, "slope_cm-1_per_GPa": 9.3, "kinetic_energy_and_motion": "Cl 85%, Cs 15%"}, {"frequency_cm-1": 135, "symmetry": "A1g", "allowed_in": "Raman", "gruneisen_parameter": 1.5, "slope_cm-1_per_GPa": 9.4, "kinetic_energy_and_motion": "Cl 90%"}, {"frequency_cm-1": 168, "symmetry": "A2u", "allowed_in": "infrared", "gruneisen_parameter": 1.2, "slope_cm-1_per_GPa": 9.0, "kinetic_energy_and_motion": "Cl 98%"}, {"frequency_cm-1": 182, "symmetry": "Eg", "allowed_in": "Raman", "gruneisen_parameter": 0.52, "slope_cm-1_per_GPa": 4.3, "kinetic_energy_and_motion": "Cl 70%, Li 30%"}, {"frequency_cm-1": 205, "symmetry": "Eu", "allowed_in": "infrared", "gruneisen_parameter": 2.8, "slope_cm-1_per_GPa": 26.3, "kinetic_energy_and_motion": "Li 90%; stretches Li–Cl"}, {"frequency_cm-1": 216, "symmetry": "Eg", "allowed_in": "Raman", "gruneisen_parameter": 2.99, "slope_cm-1_per_GPa": 29.5, "kinetic_energy_and_motion": "Li 69%, Cl 31%; stretches Li–Cl"}, {"frequency_cm-1": 374, "symmetry": "A2u", "allowed_in": "infrared", "gruneisen_parameter": 0.88, "slope_cm-1_per_GPa": 15.1, "kinetic_energy_and_motion": "Li 93%; stretches Li–Cl"}, {"frequency_cm-1": 387, "symmetry": "A1g", "allowed_in": "Raman", "gruneisen_parameter": 0.82, "slope_cm-1_per_GPa": 14.4, "kinetic_energy_and_motion": "Li 91%; stretches Li–Cl"}], "bulk_modulus_GPa": 22, "percent_change_of_axes_for_1_percent_of_volume": {"a": 0.29, "c": 0.41}}, "ground_state": {"method": "r²SCAN+rVV10", "program": "dft", "energy_above_hull_meV_per_atom": 3, "magnetic_order": "none"}, "notes_on_the_results": {"notes": ["A separate calculation of its harmonic spectrum, by frozen waves, found no imaginary mode at its own wavevectors."]}, "run_times": {"this_property": ["r²SCAN+rVV10 relaxation in a fixed cell, 5 runs (8 atoms, 192 k-points): from 6 s (2 steps) to 9 s (4 steps) on 16 vCPUs (AMD EPYC), summing to 36 s.", "r²SCAN+rVV10 finite-difference Γ-point phonons with their ground state, 3 runs (8 atoms, 75 k-points): 18 to 39 s each on 16 vCPUs (Intel Xeon), summing to 80 s.", "Together these used 31 vCPU-minutes."]}}